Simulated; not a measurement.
{"property": "adsorption energy", "adsorbate": "PhSH", "adsorbate_name": "benzenethiol", "adsorbate_formula": "C6H6S", "surface": "bare W(110)", "series": ["Adsorption of H2S and the thiols, RSH, on bare W(110), changing the group R", "Adsorption of substituted benzenes on bare W(110), changing the substituent", "Adsorption of PhSH on the close-packed faces of bare metals, changing the metal", "Adsorption of PhSH on the metals, nitrides and oxides that meet in selective deposition, changing the surface"], "definition": "The energy of the slab with one adsorbate, less those of the relaxed clean slab and the free adsorbate, so that a negative one means binding. It has no zero-point, thermal or spin–orbit term.", "method": "Plane-wave PAW DFT, with a dipole correction and Gaussian smearing of 0.2 eV, extrapolated to none. r²SCAN+rVV10 relaxed the slabs at a cutoff of 570 eV with a Γ-centred 3×3 mesh. rev-vdW-DF2 and vdW-DF2 each relaxed the lowest structure and its references again, with no search of its own (so a looser form may be lower in it) and with the slab scaled to its own lattice, at 510 eV (570 for vdW-DF2). The free adsorbate is in a box, at Γ with 0.01 eV of smearing, relaxed from a conformer that the learned potential OrbMol chose. The DFT code's cutoffs are the middle of a smooth edge, and its single points have its search for lower electronic states. The slab's runs have no spin.", "slab": "The slab was cut from the bulk crystal, with 4 atomic layers. The lowest 2 are held at the bulk's places. Its cell has 64 W, and one adsorbate on one side, which is 0.88 per nm².", "search": "The learned potential PET-MAD with D3 and another learned potential proposed poses from 240 starts and 64 further moves. DFT took a few steps in 12 trials, and went on to relax 5. The search was for the whole molecule, and didn't look for its reactions, whose products may lie much lower. Starts were put in contact, so a barrier may lie between the gas and a structure here.", "known_errors": "Against 16 measured energies of NH₃ and small organic molecules on Cu, Ag, Au and Pt, r²SCAN+rVV10 failed our check. It missed them by 0.22 eV on average (31% of their mean), always binding too strongly, and changes between like cases by 0.22 eV (42%). The other methods' errors in the energies were 11% in rev-vdW-DF2, 34% in vdW-DF2 and 55% in RPBE (4 cases). Against the RPA on its own structures, on Cu, Ru, Mo and TiN, r²SCAN+rVV10 bound molecules more strongly by 0.42 eV on average (44%, in 38 cases), and atoms and radicals by 0.45 eV (12%, in 17). rev-vdW-DF2 did so by 21% and 13%. In 70 random cases, two searches that were at least as thorough as this one differed by over 0.05 eV in five (by up to 1.2 eV, or about 50%), and in a sixth only one of them found a minimum with the molecule whole. So a lower structure is missed in a few per cent or more. In 25 cases, 1.3 to 2 times the area moved the energy by 0.02 eV on average (1%), and 0.19 at most. On ten metallic faces two more held layers moved CO's and O's energies by 0.06 eV on average (2%), and by 0.13 at most.", "adsorption_energy_eV": {"r²SCAN+rVV10": -3.9, "rev-vdW-DF2": -3.39, "vdW-DF2": -1.01}, "agreement": "The 3 functionals agree on the sign. They span 2.89 eV, or 74% of r²SCAN+rVV10's value.", "lower_product_from_another_start": {"about": "So in r²SCAN+rVV10 the whole adsorbate is at best metastable. The barrier to this wasn't calculated and may be high, and other products may lie lower.", "binding": "It is split into C6H5S (bonded to the surface's W) and H (bonded to the surface's W). Within the adsorbate 1 S–H bond opened.", "energy_from_the_same_zero_eV": {"r²SCAN+rVV10": -5.91, "rev-vdW-DF2": -5.24, "vdW-DF2": -2.65}}, "log10_of_the_desorption_rate_per_s": {"about": "Only an estimate, which takes the binding energy for the barrier. Its prefactor of 1e16 per second is assumed, and could be off by two or three powers of ten. Each 0.1 eV of error in the energy is about another, and r²SCAN+rVV10 mostly binds too strongly, so the true rate is probably higher, and may lie outside the range. A reaction may come first.", "150 °C": {"r²SCAN+rVV10": -30, "range_over_the_functionals": [-30, 4]}, "300 °C": {"r²SCAN+rVV10": -18, "range_over_the_functionals": [-18, 7]}}, "in_r²SCAN+rVV10": {"geometry": {"about": "A bond here is a distance within 0.4 Å of the sum of two covalent radii, or 0.3 Å with H.", "binding": "Its S is bonded to 2 W of the surface; 3 of its C are each bonded to 1 W of the surface; 3 of its C are each bonded to 2 W of the surface.", "bonds_to_the_surface": {"adsorbate S (which had bonds to 1 C and 1 H) to surface W": {"ang": [2.41, 2.52], "bond_index_ICOBI": [0.47, 0.38]}, "adsorbate C (which had bonds to 2 C and 1 H) to surface W": {"ang": [2.18, 2.27, 2.43, 2.43, 2.45, 2.56, 2.57, 2.71], "bond_index_ICOBI": [0.51, 0.45, 0.28, 0.26, 0.26, 0.2, 0.2, 0.17]}, "adsorbate C (which had bonds to 2 C and 1 S) to surface W": {"ang": [2.2], "bond_index_ICOBI": [0.38]}}, "height_of_its_lowest_S_over_the_outermost_W_ang": 1.94, "its_most_changed_bonds_free_and_adsorbed_ang": {"C–C": [[1.387, 1.474], [1.388, 1.472], [1.396, 1.464], [1.389, 1.452]], "S–H": [[1.341, 1.388]], "C–H": [[1.084, 1.108], [1.083, 1.104], [1.082, 1.084], [1.083, 1.084]]}, "largest_move_in_the_slab_but_for_H_ang": {"W": 0.15}, "shortest_distance_to_its_periodic_images_ang": 5.62}, "parts_of_the_energy_eV": {"straining_the_slab": 0.36, "straining_the_adsorbate": 2.05, "between_its_periodic_images_without_the_slab": 0.0, "joining_the_two_in_those_shapes": -6.31}, "rVV10's_term_within_the_whole_eV": -0.89, "bader_charges_e": {"net_on_the_adsorbate's_atoms": -1.49, "at_its_closest_bonds_before_and_after": {"adsorbate C (which had bonds to 2 C and 1 S)": [-0.15, -0.32], "adsorbate S (which had bonds to 1 C and 1 H)": [0.1, -0.23], "adsorbate C (which had bonds to 2 C and 1 H)": [-0.01, -0.22], "surface W": [-0.06, 0.16]}}, "dipole_of_the_free_adsorbate_debye": 1.03, "work_function_clean_and_covered_eV": [4.99, 3.94], "d_band_centre_of_the_clean_site_from_the_fermi_level_eV": {"W": 0.0}, "other_relaxed_structures": [{"binding": "5 of its C are each bonded to 1 W of the surface; its S is bonded to 1 W of the surface; 1 of its C is bonded to 2 W of the surface.", "closest_bonds": ["adsorbate C (which had bonds to 2 C and 1 H) to surface W, 2.19 Å", "adsorbate C (which had bonds to 2 C and 1 H) to surface W, 2.19 Å"], "energy_from_the_same_zero_eV": -3.73}, {"binding": "6 of its C are each bonded to 1 W of the surface.", "closest_bonds": ["adsorbate C (which had bonds to 2 C and 1 S) to surface W, 2.14 Å", "adsorbate C (which had bonds to 2 C and 1 H) to surface W, 2.19 Å"], "energy_from_the_same_zero_eV": -3.11}], "structure": {"about": "In Å, from the slab's nearest atom, with z along the outward normal.", "cell_ang": [[10.951, 0.0, 0.0], [-3.65, 10.325, 0.0], [0.0, 0.0, 28.0]], "adsorbate": ["S 0.65 -4.53 1.82", "C 0.95 -2.79 2.03", "C -0.16 -1.87 1.88", "C 0.03 -0.43 2.14", "C 1.39 0.07 2.15", "C 2.53 -0.81 2.09", "C 2.29 -2.23 1.82", "H 0.77 -5.07 3.09", "H -1.16 -2.26 2.14", "H -0.71 0.09 2.73", "H 1.54 1.05 2.57", "H 3.40 -0.55 2.70", "H 3.12 -2.91 2.08"], "nearest_atoms_of_the_slab": ["W 0.00 0.00 0.00", "W 0.93 -2.60 -0.16", "W 2.75 -0.04 -0.04", "W 3.69 -2.67 -0.13", "W -1.83 -2.57 -0.14", "W 1.90 -5.26 -0.11", "W -0.89 -5.17 -0.08", "W 1.84 2.55 -0.16", "W 4.59 -5.20 -0.14", "W -2.75 -0.01 -0.15", "W 5.50 -0.04 -0.13", "W -0.89 2.54 -0.15", "W 0.02 -7.79 -0.14"]}}, "as_the_other_functionals_relaxed_it": {"rev-vdW-DF2": {"lattice_longer_by_percent": 0.3, "binding": "Its S is bonded to 2 W of the surface; 4 of its C are each bonded to 1 W of the surface; 2 of its C are each bonded to 2 W of the surface.", "bond_from_its_S_to_W_ang": 2.43}, "vdW-DF2": {"lattice_longer_by_percent": 2.7, "binding": "6 of its C are each bonded to 1 W of the surface; its S is bonded to 1 W of the surface.", "bond_from_its_C_to_W_ang": 2.35}}, "orbital_levels_from_the_vacuum_eV": {"about": "An empty level within 1.2 eV of the vacuum is left out.", "r²SCAN+rVV10": {"free_adsorbate": {"highest_filled": -5.56}}}, "runs_below": "They are those on the slab with its adsorbate, and any that ran out of memory. The references' had like inputs, and are left out with their warnings. The first steps were stopped after six on purpose, which the DFT code can call a failure.", "run_times": ["relaxations with a learned potential, and not DFT (77 atoms): 43 s on one shared H100.", "search for poses with the learned potential PET-MAD-S 1.6.0 and D3 (77 atoms): 624 s on 16 vCPUs (AMD EPYC).", "r²SCAN+rVV10 first steps from several poses in the DFT code, 4 runs (77 atoms): 895 to 1,862 s each on 8 vCPUs (AMD EPYC).", "r²SCAN+rVV10 relaxation, 4 runs (77 atoms): 218 to 896 s each on 8 vCPUs (AMD EPYC).", "run in the DFT code that needed more memory, 2 runs: 329 to 537 s each on 8 vCPUs (AMD EPYC).", "r²SCAN+rVV10 single point (77 atoms): 486 s on 16 vCPUs (Intel Xeon).", "r²SCAN+rVV10 single point, 3 runs (77 atoms): 403 to 552 s each on 8 vCPUs (AMD EPYC).", "rev-vdW-DF2 relaxation, 2 runs (77 atoms): 324 to 356 s each on 8 vCPUs (AMD EPYC).", "rev-vdW-DF2 single point, 2 runs (77 atoms): 111 to 144 s each on 8 vCPUs (AMD EPYC).", "vdW-DF2 relaxation, 2 runs (77 atoms): 713 to 1,031 s each on 8 vCPUs (AMD EPYC).", "vdW-DF2 single point, 2 runs (77 atoms): 91 to 95 s each on 16 vCPUs (AMD EPYC)."]}